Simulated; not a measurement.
{"formula": "Rh2NiSb", "space_group": "Pmmn", "property": "plasma frequency and Fermi velocity", "method": {"name": "r²SCAN", "program": "The DFT code and BoltzTraP2 26.3.1", "known_error": "In our tests on 28 metals, its plasma frequencies missed the measured ones by 13% in the median and were mostly too high, most of all in the magnets Fe and FeSn, at 1.7 and 2.6 times the measured."}, "notes": ["BoltzTraP2 interpolated the bands from 768 irreducible k-points. The sums over the Fermi surface are at 300 K, without spin–orbit coupling. The plasma frequency is Drude's, unscreened. All electrons are taken to have one mean free path λ, which isn't calculated. Correlations that make electrons heavier are left out.", "These are the figures of the magnetic order that is given, and can change much with that order.", "The remaining notes are on the crystal's structure and ground state.", "r²SCAN can give a metal moments that are too large, or that the real one lacks, and can choose the wrong order."], "caution": "The crystal's structure or ground state is in some doubt; see the notes after the results.", "structure": {"origin_choice": 2, "cell": {"a": 4.425, "b": 5.716, "c": 4.565}, "sites": [["Rh", "4e", 0.25, 0.5035, 0.2049], ["Ni", "2a", 0.25, 0.25, 0.7138], ["Sb", "2b", 0.25, 0.75, 0.7035]], "relaxed_in": "r²SCAN", "starting_structure": "a calculated one from the Alexandria database"}, "values": {"plasma_frequency_eV": 4.43, "rms_fermi_velocity_1e5_m_per_s": 3.93, "resistivity_times_mean_free_path_1e-16_ohm_m2": 11.6, "lowest_plasma_frequency_eV": 4.33, "highest_plasma_frequency_eV": 4.6, "resistivity_times_mean_free_path_along_best_axis_1e-16_ohm_m2": 10.1, "resistivity_times_mean_free_path_along_worst_axis_1e-16_ohm_m2": 12.7, "spin_polarisation_of_current_percent": 40}, "ground_state": {"method": "r²SCAN", "program": "dft", "energy_above_hull_meV_per_atom": 53, "magnetic_order": "ferromagnetic", "kind_of_order_is_decided_in_this_method": false}, "notes_on_the_results": {"notes": ["The plasma frequency is 4.60 eV along c, 4.35 along b and 4.33 along a, with a root mean square of 4.43.", "The resistivity times λ is 10.1 × 10⁻¹⁶ Ω m² along c, 12.3 along b and 12.7 along a, with a harmonic mean of 11.6.", "The mean plasma frequency is 3.71 eV for the majority spin and 2.42 eV for the minority spin, which add in squares. In these sums the two spins have 0.22 and 0.48 states per eV and atom, with root-mean-square velocities of 5.89 and 2.59 × 10⁵ m/s. With one relaxation time, the current's spin polarisation is 40%, in favour of the majority spin.", "The remaining notes are on the crystal's structure and ground state.", "Another structure of this formula, one from Alexandria in space group I4/mmm, lies 29 meV per atom below the crystal.", "The magnetic order is undecided, since the lowest states are too close to rank with confidence."]}, "run_times": {"this_property": ["r²SCAN single point with band energies, 6 runs (8 atoms, 756 k-points, spin-polarised): from 12 s (bands at 300 k-points) to 50 s (bands at 320 k-points) on 16 vCPUs, summing to 3.1 min.", "BoltzTraP2, band interpolation and Boltzmann transport, 3 runs (8 atoms, 17 bands): from 11 s (120 irreducible k-points) to 11 s (768 irreducible k-points) on 4 vCPUs (Intel Xeon), summing to 33 s.", "Together these used 52 vCPU-minutes."]}}